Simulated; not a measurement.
{"material": "amorphous Si₈₅Ca₁₅ oxynitride with 52% N", "nominal_atomic_percent": {"Ca": 6.08, "N": 30.93, "O": 28.55, "Si": 34.44}, "how_its_cells_were_made": "The learned potential PET-MAD-S 1.6 cooled 6 melts of about 99 atoms (starting temperature 3700 to 4200 K) at 81 to 93 K/ps, with its pressure corrected to DFT's, to 45% of their starting temperature, and then to 300 K in a few ps. VASP, in r²SCAN+rVV10 without spin, then relaxed each glass's atoms and volume at 0 K. Springs kept the hot anions from pairing. So fast a quench leaves more disorder than a real glass has, and the composition may really crystallise or unmix.", "cell": "Number 5 of 6. One cell's values scatter about the glass's.", "atoms_in_the_cell": {"Ca": 6, "N": 30, "O": 27, "Si": 33}, "structure": {"method": "A learned potential's quench, last relaxed in r²SCAN+rVV10 by our DFT code.", "cubic_cell_side_angstrom": 10.472, "positions_angstrom": {"Ca": [[0.02, 0.31, 7.47], [4.22, 4.81, 1.94], [6.65, 6.9, 0.79], [5.92, 10.19, 3.71], [5.25, 10.07, 0.15], [10.41, 8.63, 9.98]], "N": [[10.46, 2.52, 1.59], [8.96, 7.96, 1.88], [1.12, 4.0, 9.87], [8.48, 7.43, 6.91], [1.48, 3.68, 6.82], [3.8, 10.19, 2.14], [5.37, 4.67, 4.03], [7.75, 3.49, 5.0], [9.52, 0.03, 0.71], [0.04, 7.44, 3.71], [3.52, 8.78, 9.83], [7.94, 6.21, 4.26], [10.12, 9.51, 5.61], [3.47, 2.51, 2.58], [9.73, 2.12, 6.24], [1.8, 8.2, 1.72], [0.15, 6.38, 0.59], [2.17, 9.19, 4.48], [7.22, 1.73, 7.4], [8.33, 7.19, 9.64], [5.86, 6.73, 6.11], [8.6, 9.84, 8.82], [7.76, 8.65, 4.43], [8.9, 4.27, 0.07], [10.15, 5.61, 8.34], [0.96, 7.18, 6.3], [7.51, 1.95, 10.32], [4.54, 4.43, 7.0], [3.62, 7.72, 7.33], [9.27, 0.06, 3.11]], "O": [[9.74, 5.18, 5.84], [0.96, 2.96, 4.14], [4.58, 7.41, 1.49], [6.5, 3.89, 8.8], [3.29, 5.95, 5.37], [1.61, 1.14, 5.81], [3.19, 10.14, 7.12], [9.68, 4.6, 3.24], [2.3, 5.68, 8.05], [1.57, 4.64, 2.05], [6.91, 9.66, 1.63], [1.26, 9.09, 8.39], [5.72, 2.03, 3.97], [6.29, 8.49, 8.18], [3.2, 2.21, 7.95], [3.97, 0.59, 4.76], [1.45, 0.44, 2.24], [7.36, 3.17, 2.38], [6.27, 4.69, 0.79], [7.73, 0.69, 5.14], [2.94, 1.51, 0.11], [9.99, 1.82, 9.4], [3.44, 2.97, 5.26], [5.34, 6.24, 8.88], [5.21, 1.54, 9.34], [4.07, 3.9, 9.69], [2.81, 6.11, 0.3]], "Si": [[5.24, 7.34, 7.63], [3.24, 7.71, 0.63], [6.54, 3.46, 3.8], [7.44, 3.56, 0.77], [3.19, 3.37, 6.79], [8.5, 9.63, 1.82], [4.86, 5.37, 5.48], [3.02, 1.19, 1.73], [7.96, 8.3, 8.39], [0.71, 8.35, 5.04], [9.32, 5.85, 9.86], [8.79, 4.76, 4.62], [2.86, 8.96, 8.28], [8.71, 0.76, 9.82], [0.72, 2.56, 5.72], [10.29, 0.87, 2.01], [0.26, 7.41, 2.01], [1.08, 4.61, 8.21], [1.45, 5.27, 0.52], [8.09, 2.09, 6.05], [6.67, 2.26, 8.8], [2.41, 9.44, 2.77], [3.78, 2.3, 9.43], [5.1, 4.66, 8.61], [8.85, 10.06, 4.73], [7.39, 7.26, 5.55], [2.72, 10.46, 5.61], [2.52, 6.6, 6.68], [10.2, 3.11, 10.42], [8.77, 7.52, 3.55], [4.09, 2.13, 4.08], [0.45, 3.68, 2.8], [9.92, 6.45, 6.86]]}}, "density": {"method": "The volume that VASP's r²SCAN+rVV10 gave after the learned potential's quench.", "known_error": "It was 4% from the measured density (root mean square) in 45 oxide glasses and dense films.", "g_per_cm3": 2.92}, "thermal_conductivity": {"method": "Calculated by the harmonic theory of Allen and Feldman, in r²SCAN+rVV10 without spin, by our plane-wave PAW DFT code. That relaxed the cell's atoms again at its volume, to 0.003 eV/Å, and found its force constants by perturbation theory, at 500 eV and Γ. They were interpolated to 4×4×4 wavevectors, with the long-ranged forces of the Born charges. A mode's diffusivity sums its couplings to the others by the heat flux, and we gave that sum's delta function a Gaussian's standard deviation of 1.7 meV, which is four spacings of the lower half of the modes. The modes have Bose–Einstein statistics, and the structure is frozen at every temperature. Anharmonicity, the long free paths of sound waves, any electrons' heat and a film's interfaces are left out.", "known_error": "It usually reads low, and it failed its check on films. For about 55 bulk oxide glasses at room temperature, it gave a median 0.8 of the measured value, and 0.65 to 1.1 for eight in ten. About a quarter of those were measured as diffusivities, which we multiplied by our own heat capacities. For 19 oxide and nitride films the median was 0.8 too, but that range was 0.5 to 1.6, and it predicted the changes between one laboratory's films no better than assuming none. In–Zn and In–Ga–Zn oxides read 0.45 to 0.75, and no oxide of Hf or Zr could be checked. Other temperatures are nearly unchecked, and the cold values can be much lower still, as Si₃N₄'s was at 100 K.", "at_300_k_w_per_m_k": 1.11, "along_x_y_and_z_at_300_k_w_per_m_k": [1.08, 1.05, 1.2], "by_temperature_w_per_m_k": {"100 K": 0.461, "150 K": 0.702, "200 K": 0.879, "250 K": 1.01, "300 K": 1.11, "400 K": 1.24, "500 K": 1.32, "600 K": 1.37}}, "dielectric_response": {"method": "Perturbation theory in r²SCAN+rVV10 by our DFT code, on a shifted 2×2×2 mesh, with the ions' part from the harmonic modes at Γ. One soft mode can dominate that part in a cell.", "known_error": "These weren't themselves checked against measurements. In 356 oxide cells both constants were a median 2% above those of a method in VASP, whose static constant erred by about 25% against measured oxides. That one was 1.6 to 1.8 times too high for five of nine films with much La or Zr, and only 0.4 to 0.6 of the four highest measured constants, those of Nb₂O₅, SrTa₂O₆, LaLuO₃ and a bismuth borate.", "electronic_dielectric_constant": 3.35, "static_dielectric_constant": 8.31, "mean_born_charges_e": {"Ca": 2.45, "N": -2.28, "O": -1.94, "Si": 3.22}}, "run_times": ["r²SCAN+rVV10 relaxation, perturbation theory with a field and Allen–Feldman sums in our DFT code (96 atoms): 328 s on 16 vCPUs (AMD EPYC)."]}